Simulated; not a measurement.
{"material": "amorphous Ga₂₀Si₁₆Ge₁₄S₅₀", "nominal_atomic_percent": {"Ga": 20.0, "Ge": 14.0, "S": 50.0, "Si": 16.0}, "how_its_cells_were_made": "A learned potential (a NEP) cooled 6 melts of about 100 atoms (starting temperature 1200 K) at 0.7 K/ps, under 0.3 GPa, and another, PET-MAD, annealed them. VASP, in r²SCAN+rVV10 without spin, then relaxed each glass's atoms and volume at 0 K. The melts were cooled under a load, which was chosen to bring six trial glasses near their measured densities. So fast a quench leaves more disorder than a real glass has, and the composition may really crystallise or unmix.", "cells": 6, "density": {"method": "The volume that VASP's r²SCAN+rVV10 gave after the learned potential's quench.", "known_error": "It was about 4% under the measured density in 32 chalcogenide glasses and films.", "g_per_cm3": 3.13}, "thermal_conductivity": {"method": "Calculated by the harmonic theory of Allen and Feldman, in r²SCAN+rVV10 without spin, by our plane-wave PAW DFT code. That relaxed each cell's atoms again at its volume, to 0.003 eV/Å, and found its force constants by perturbation theory, at 420 eV and Γ. They were interpolated to 4×4×4 wavevectors, with the long-ranged forces of the Born charges. Those forces are left out in cell 4, where the filled and empty levels at that k-point, which may be a defect's, lie within 0.5 eV, and the levels there are smeared by 0.05 eV. A mode's diffusivity sums its couplings to the others by the heat flux, and we gave that sum's delta function a Gaussian's standard deviation of 0.67 to 0.71 meV, which is four spacings of the lower half of the modes. The modes have Bose–Einstein statistics, and the structure is frozen at every temperature. Anharmonicity, the long free paths of sound waves, any electrons' heat and a film's interfaces are left out.", "known_error": "It usually reads low, and it failed its check on changes. For about 35 chalcogenide glasses and films at room temperature, it gave a median of about 0.75 of the measured value, and 0.6 to 1.15 for eight in ten. Most bulk selenides read about 0.7, as did Ge₂Sb₂Te₅, the best-measured film, while one laboratory's films and two Te-rich glasses mostly read high. It followed the changes among bulk Ge–Ga–Se glasses, but among like tellurides it did worse than assuming none. Other temperatures are unchecked, and many such glasses soften or crystallise below 600 K.", "numerical_tests": "In tests on about ten chalcogenide cells, another k-point moved the value at 300 K by up to 4%, and the recommended 500 eV by about 1% at most. Leaving out the Born charges' forces lowered it by 2 to 6%. VASP's force constants, with our own sum, gave 7% more in one cell. Twice the atoms moved GeSe₂'s by −1 ± 3%.", "cautions": ["Some of these results are doubtful; see the notes after them."], "at_300_k_w_per_m_k": 0.271, "its_standard_error_over_the_cells": 0.008, "by_cell_at_300_k_w_per_m_k": {"1": 0.268, "2": 0.241, "3": 0.283, "4": 0.291, "5": 0.26, "6": 0.284}, "thermal_diffusivity_at_300_k_mm2_per_s": 0.177, "by_temperature_w_per_m_k": {"100 K": 0.215, "150 K": 0.244, "200 K": 0.258, "250 K": 0.266, "300 K": 0.271, "400 K": 0.276, "500 K": 0.279, "600 K": 0.281}, "notes_on_the_results": {"cautions": ["In cell 1, some interpolated modes away from Γ are imaginary, and are left out."]}}, "minimum_thermal_conductivity": {"method": "Cahill and Pohl's formula, for comparison, with the speeds of sound from Voigt's averages of VASP's r²SCAN+rVV10 elastic constants. For those a learned potential proposed how the ions follow a strain.", "known_error": "It reads high. For about 35 chalcogenides, the value at 300 K was a median 1.3 times the measured one, and 1.1 to 2.1 for eight in ten. Such cells' Young's moduli average about 14% under the measured ones, so the speeds are probably a little low.", "longitudinal_and_transverse_speeds_km_per_s": [3.95, 2.25], "at_300_k_w_per_m_k": 0.54, "at_high_temperature_w_per_m_k": 0.57}, "thermodynamics": {"method": "Our harmonic sums over the same r²SCAN+rVV10 modes of our DFT code, at constant volume.", "known_error": "They weren't checked against measurements. They leave out anharmonicity, expansion, the glass transition and the configurational entropy.", "heat_capacity_j_per_g_k": {"100 K": 0.278, "150 K": 0.369, "200 K": 0.427, "250 K": 0.464, "300 K": 0.488, "400 K": 0.516, "500 K": 0.53, "600 K": 0.539}, "vibrational_entropy_at_300_k_j_per_k_and_mole_of_atoms": 29.2, "zero_point_energy_mev_per_atom": 44.3}, "vibrations": {"method": "Our sums over the same harmonic r²SCAN+rVV10 modes and Allen–Feldman diffusivities of our DFT code, with the cells pooled. A participation ratio is 1 where all atoms share a mode's energy equally.", "known_error": "They weren't checked against measurements. In four cells of various glasses, VASP's wavenumbers agreed within about 5 cm⁻¹ (root mean square). So small a cell describes the lowest band poorly, and overstates a localised mode's participation ratio.", "columns": ["per cent of the modes", "their mean diffusivity in mm²/s", "per cent of the conductivity at 300 K", "their mean participation ratio at Γ", "per cent of the infrared intensity at Γ, by the Born charges of cells 1, 2, 3, 5 and 6"], "by_wavenumber_per_cm": {"0 to 50": [4.5, 0.648, 18.9, 0.38, 0.5], "50 to 100": [16.7, 0.335, 35.7, 0.41, 2.0], "100 to 150": [15.6, 0.211, 20.7, 0.4, 3.7], "150 to 200": [11.4, 0.139, 9.6, 0.37, 4.3], "200 to 250": [10.1, 0.093, 5.5, 0.27, 6.1], "250 to 300": [10.1, 0.07, 3.9, 0.2, 11.7], "300 to 350": [8.8, 0.056, 2.6, 0.13, 13.6], "350 to 400": [6.7, 0.031, 1.0, 0.11, 8.2], "400 to 450": [4.3, 0.014, 0.3, 0.06, 6.2], "450 to 500": [3.0, 0.035, 0.4, 0.07, 16.5], "500 to 550": [4.3, 0.053, 0.9, 0.08, 17.5], "550 to 600": [3.8, 0.027, 0.4, 0.07, 8.5], "600 to 650": [0.6, 0.008, 0.0, 0.05, 1.1]}}, "dielectric_response": {"method": "Perturbation theory in r²SCAN+rVV10 by our DFT code, on one shifted k-point, with the ions' part from the harmonic modes at Γ. One soft mode can dominate that part in a cell, so these are medians over cells 1, 2, 3, 5 and 6.", "known_error": "These weren't checked against measurements, and defect levels in a quenched cell's gap can inflate them. In 99 chalcogenide cells the electronic constant was a median 6% above that of a method in VASP, and the static one 9%. In cells 2, 3 and 6, the program warned that the k-points may be too few for this response.", "electronic_dielectric_constant": 7.31, "static_dielectric_constant": 11.7, "mean_born_charges_e": {"Ga": 2.08, "Ge": 0.74, "S": -1.8, "Si": 2.34}}, "run_times": ["r²SCAN+rVV10 relaxation, perturbation theory with a field and Allen–Feldman sums in our DFT code, 5 runs (100 atoms): 656 to 805 s each on 16 vCPUs (AMD EPYC).", "r²SCAN+rVV10 relaxation, perturbation theory and Allen–Feldman sums in our DFT code (100 atoms): 625 s on 16 vCPUs (AMD EPYC)."]}